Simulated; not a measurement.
{"series": "Capture at the (-1/-2) level of Ga_Hf in Hf₀.₅Zr₀.₅O₂ in hafnia's polar orthorhombic form, with Hf and Zr in alternate (001) planes, alone and with a neighbouring defect", "what_changes": "the neighbour", "about": "These values are gathered from the members' own records, and the series may have further members that aren't given here. A pair of members is compared in the methods that have both. The methods disagree on it if two put it in opposite orders, each by more than any stated margin, and it's otherwise too close to tell if one is within that margin. Signs are counted likewise. A percentage is null where the mean size is within the margin. Agreement between methods doesn't show that they're right.", "quantities": [{"quantity": "the level above the valence band, in eV", "methods_and_checks": ["DFT, in supercells of 120 to 224 sites, with the screened hybrid HSE06, r²SCAN with 1/ε∞ of exact exchange (DD-r²SCAN), the middle-range hybrid HISS and plain r²SCAN. Each has its own band edges and its own curves, along the line between the two charges' minima. A small v is a vacancy. HSE06's levels passed their lab check, missing 55 measured ones, mostly in Si, Ge and GaN, by 0.13 eV on average (10% of the gap), while HISS's and r²SCAN's failed it. HSE06's differences within a host missed by 0.14 eV, nearly their own mean size, its only three in oxides were about 0.4 eV too shallow, and no gate oxide or silicon nitride was checked."], "members": [{"member": "Ga_Hf", "note": "-2 is never the stable charge. Its own record has further notes. It's outside the gap in r²SCAN.", "HSE06": 5.46, "DD-r²SCAN": 5.9, "HISS": 6.2, "r²SCAN": 4.62}, {"member": "Ga_Hf–v_O", "note": "It lies on site 2 of O's 4 kinds (2 Hf and 1 Zr at a mean 2.11 Å in the crystal).", "HSE06": 5.12, "DD-r²SCAN": 5.5, "HISS": 5.84, "r²SCAN": 4.27}, {"member": "Ga_Hf–H_i", "note": "-1 is never the stable charge. Its own record has further notes.", "HSE06": 3.42, "DD-r²SCAN": 3.74, "HISS": 4.02, "r²SCAN": 2.57}, {"member": "F_O–Ga_Hf", "note": "It lies on site 2 of O's 4 kinds (2 Hf and 1 Zr at a mean 2.11 Å in the crystal). -1 is never the stable charge. Its own record has further notes.", "HSE06": 4.79, "DD-r²SCAN": 5.29, "HISS": 5.59, "r²SCAN": 3.99}, {"member": "Ga_Hf–Mg_Hf", "note": "-2 is never the stable charge. Its own record has further notes.", "HSE06": 2.35, "DD-r²SCAN": 2.46, "HISS": 2.9, "r²SCAN": 1.29}, {"member": "Al_Zr–Ga_Hf", "note": "-1 is never the stable charge.", "HSE06": 1.12, "DD-r²SCAN": 1.55, "HISS": 1.69, "r²SCAN": 0.4}, {"member": "Ga_Hf–Si_Hf", "note": "-2 is never the stable charge. Its own record has further notes.", "HSE06": 5.32, "DD-r²SCAN": 5.68, "HISS": 6.02, "r²SCAN": 4.45}, {"member": "Ga_Hf–Sc_Hf", "note": "-1 is never the stable charge. Its own record has further notes.", "DD-r²SCAN": 1.6, "HISS": 1.74, "r²SCAN": 0.5}, {"member": "Ga_Hf–Ti_Hf", "note": "Its own record has further notes.", "HSE06": 4.0, "DD-r²SCAN": 4.28, "HISS": 4.24, "r²SCAN": 3.54}, {"member": "Ga_Hf–Ga_Hf", "note": "-1 is never the stable charge.", "HSE06": 1.3, "DD-r²SCAN": 1.73, "HISS": 1.88, "r²SCAN": 0.62}, {"member": "Ga_Hf–Sr_Hf", "note": "-2 is never the stable charge. Its own record has further notes.", "HSE06": 2.14, "DD-r²SCAN": 2.34, "HISS": 2.79, "r²SCAN": 1.11}, {"member": "Ga_Hf–Y_Hf", "note": "-1 is never the stable charge. Its own record has further notes.", "HSE06": 1.13, "DD-r²SCAN": 1.56, "HISS": 1.69, "r²SCAN": 0.49}, {"member": "Ga_Hf–Y_Zr", "note": "-1 is never the stable charge. Its own record has further notes.", "HSE06": 1.11, "DD-r²SCAN": 1.54, "HISS": 1.67, "r²SCAN": 0.45}, {"member": "Ga_Hf–La_Hf", "note": "-1 is never the stable charge.", "HSE06": 1.27, "DD-r²SCAN": 1.64, "HISS": 1.73, "r²SCAN": 0.62}, {"member": "Ga_Hf–La_Zr", "note": "-1 is never the stable charge.", "HSE06": 1.24, "DD-r²SCAN": 1.61, "HISS": 1.68, "r²SCAN": 0.63}, {"member": "Ga_Hf–W_Hf", "note": "Its own record has further notes.", "HSE06": 4.82, "DD-r²SCAN": 5.16, "HISS": 5.46, "r²SCAN": 4.1}]}, {"quantity": "the mean of the two charges' relaxation energies, in eV", "methods_and_checks": ["DFT, in supercells of 120 to 224 sites, with the screened hybrid HSE06, r²SCAN with 1/ε∞ of exact exchange (DD-r²SCAN), the middle-range hybrid HISS and plain r²SCAN. Each has its own band edges and its own curves, along the line between the two charges' minima. A small v is a vacancy. These missed their lab check: 20 in HSE06, mostly in GaN, were too large by 0.17 eV on average (53% of their mean), as an offset and not a factor, though changes within a host were good to 28%."], "members": [{"member": "Ga_Hf", "note": "-2 is never the stable charge. Its own record has further notes. HSE06's, DD-r²SCAN's, HISS's and r²SCAN's rest on an extended curve.", "HSE06": 1.25, "HISS": 1.48}, {"member": "Ga_Hf–v_O", "note": "It lies on site 2 of O's 4 kinds (2 Hf and 1 Zr at a mean 2.11 Å in the crystal). HSE06's and r²SCAN's rest on an extended curve.", "DD-r²SCAN": 0.92, "r²SCAN": 0.77}, {"member": "Ga_Hf–H_i", "note": "-1 is never the stable charge. Its own record has further notes.", "HSE06": 2.36, "DD-r²SCAN": 2.48, "r²SCAN": 2.11}, {"member": "F_O–Ga_Hf", "note": "It lies on site 2 of O's 4 kinds (2 Hf and 1 Zr at a mean 2.11 Å in the crystal). -1 is never the stable charge. Its own record has further notes. r²SCAN's rests on an extended curve.", "HSE06": 1.64, "DD-r²SCAN": 1.75, "HISS": 1.83, "r²SCAN": 1.5}, {"member": "Ga_Hf–Mg_Hf", "note": "-2 is never the stable charge. Its own record has further notes. HSE06's, DD-r²SCAN's, HISS's and r²SCAN's rest on an extended curve. In r²SCAN the relaxation energy of Ga_Hf–Mg_Hf(-1) is from a calculated point that the curves leave out, where the carrier has partly spread.", "HSE06": 3.55, "DD-r²SCAN": 3.76, "HISS": 4.29}, {"member": "Al_Zr–Ga_Hf", "note": "-1 is never the stable charge. HSE06's, DD-r²SCAN's and r²SCAN's rest on an extended curve.", "HSE06": 1.55, "DD-r²SCAN": 1.66, "HISS": 1.81, "r²SCAN": 1.26}, {"member": "Ga_Hf–Si_Hf", "note": "-2 is never the stable charge. Its own record has further notes. HSE06's, DD-r²SCAN's, HISS's and r²SCAN's rest on an extended curve.", "DD-r²SCAN": 2.57}, {"member": "Ga_Hf–Sc_Hf", "note": "-1 is never the stable charge. Its own record has further notes. HSE06's and r²SCAN's rest on an extended curve.", "HSE06": 1.32, "DD-r²SCAN": 1.39, "HISS": 1.54}, {"member": "Ga_Hf–Ti_Hf", "note": "Its own record has further notes.", "HSE06": 1.19, "DD-r²SCAN": 1.23, "HISS": 1.35, "r²SCAN": 0.98}, {"member": "Ga_Hf–Ga_Hf", "note": "-1 is never the stable charge. HSE06's and r²SCAN's rest on an extended curve.", "DD-r²SCAN": 1.59, "HISS": 1.74, "r²SCAN": 1.32}, {"member": "Ga_Hf–Sr_Hf", "note": "-2 is never the stable charge. Its own record has further notes. HSE06's, DD-r²SCAN's, HISS's and r²SCAN's rest on an extended curve. In r²SCAN the relaxation energy of Ga_Hf–Sr_Hf(-1) is from a calculated point that the curves leave out, where the carrier has partly spread.", "HSE06": 3.36, "DD-r²SCAN": 3.42, "HISS": 3.89}, {"member": "Ga_Hf–Y_Hf", "note": "-1 is never the stable charge. Its own record has further notes. HSE06's and r²SCAN's rest on an extended curve.", "HSE06": 1.32, "DD-r²SCAN": 1.35, "r²SCAN": 1.07}, {"member": "Ga_Hf–Y_Zr", "note": "-1 is never the stable charge. Its own record has further notes. HSE06's and r²SCAN's rest on an extended curve.", "HSE06": 1.3, "DD-r²SCAN": 1.36, "HISS": 1.51}, {"member": "Ga_Hf–La_Hf", "note": "-1 is never the stable charge. r²SCAN's rests on an extended curve.", "HSE06": 1.43, "DD-r²SCAN": 1.5, "HISS": 1.64, "r²SCAN": 1.13}, {"member": "Ga_Hf–La_Zr", "note": "-1 is never the stable charge. HSE06's, DD-r²SCAN's, HISS's and r²SCAN's rest on an extended curve.", "DD-r²SCAN": 1.46, "HISS": 1.62, "r²SCAN": 1.1}, {"member": "Ga_Hf–W_Hf", "note": "Its own record has further notes. HSE06's, DD-r²SCAN's, HISS's and r²SCAN's rest on an extended curve.", "HSE06": 1.32, "DD-r²SCAN": 1.39, "HISS": 1.46, "r²SCAN": 1.19}]}, {"quantity": "the classical barrier to capturing an electron, in eV, where the level is in the gap and the curves give one under 2.5", "methods_and_checks": ["DFT, in supercells of 120 to 224 sites, with the screened hybrid HSE06, r²SCAN with 1/ε∞ of exact exchange (DD-r²SCAN), the middle-range hybrid HISS and plain r²SCAN. Each has its own band edges and its own curves, along the line between the two charges' minima. A small v is a vacancy. These missed their lab check: half of 16 in HSE06 were 0.12 to 2.3 eV where the measured activation energy is under 0.09, so a high one doesn't show that the real capture is slow."], "members": [{"member": "Ga_Hf", "note": "-2 is never the stable charge. Its own record has further notes. HSE06's, DD-r²SCAN's and HISS's rest on an extended curve."}, {"member": "Ga_Hf–v_O", "note": "It lies on site 2 of O's 4 kinds (2 Hf and 1 Zr at a mean 2.11 Å in the crystal). HSE06's rests on an extended curve.", "HSE06": 0.04, "DD-r²SCAN": 0.0, "HISS": 0.04}, {"member": "Ga_Hf–H_i", "note": "-1 is never the stable charge. Its own record has further notes.", "HSE06": 0.01, "DD-r²SCAN": 0.0, "HISS": 0.01, "r²SCAN": 0.04}, {"member": "F_O–Ga_Hf", "note": "It lies on site 2 of O's 4 kinds (2 Hf and 1 Zr at a mean 2.11 Å in the crystal). -1 is never the stable charge. Its own record has further notes. r²SCAN's rests on an extended curve.", "DD-r²SCAN": 0.06}, {"member": "Ga_Hf–Mg_Hf", "note": "-2 is never the stable charge. Its own record has further notes. HSE06's, DD-r²SCAN's, HISS's and r²SCAN's rest on an extended curve.", "HSE06": 0.05, "DD-r²SCAN": 0.01, "HISS": 0.08, "r²SCAN": 0.03}, {"member": "Al_Zr–Ga_Hf", "note": "-1 is never the stable charge. HSE06's is over 2.5."}, {"member": "Ga_Hf–Si_Hf", "note": "-2 is never the stable charge. Its own record has further notes. HSE06's, DD-r²SCAN's, HISS's and r²SCAN's rest on an extended curve."}, {"member": "Ga_Hf–Sc_Hf", "note": "-1 is never the stable charge. Its own record has further notes."}, {"member": "Ga_Hf–Ti_Hf", "note": "Its own record has further notes.", "HSE06": 0.04, "r²SCAN": 0.0}, {"member": "Ga_Hf–Ga_Hf", "note": "-1 is never the stable charge."}, {"member": "Ga_Hf–Sr_Hf", "note": "-2 is never the stable charge. Its own record has further notes. HSE06's, DD-r²SCAN's, HISS's and r²SCAN's rest on an extended curve.", "HSE06": 0.03, "DD-r²SCAN": 0.0, "HISS": 0.04, "r²SCAN": 0.01}, {"member": "Ga_Hf–Y_Hf", "note": "-1 is never the stable charge. Its own record has further notes."}, {"member": "Ga_Hf–Y_Zr", "note": "-1 is never the stable charge. Its own record has further notes."}, {"member": "Ga_Hf–La_Hf", "note": "-1 is never the stable charge."}, {"member": "Ga_Hf–La_Zr", "note": "-1 is never the stable charge."}, {"member": "Ga_Hf–W_Hf", "note": "Its own record has further notes. HSE06's, DD-r²SCAN's, HISS's and r²SCAN's rest on an extended curve.", "HSE06": 0.08, "DD-r²SCAN": 0.02, "HISS": 0.06}]}, {"quantity": "the classical barrier to capturing a hole, in eV, where the level is in the gap and the curves give one under 2.5", "methods_and_checks": ["DFT, in supercells of 120 to 224 sites, with the screened hybrid HSE06, r²SCAN with 1/ε∞ of exact exchange (DD-r²SCAN), the middle-range hybrid HISS and plain r²SCAN. Each has its own band edges and its own curves, along the line between the two charges' minima. A small v is a vacancy. These missed their lab check: half of 16 in HSE06 were 0.12 to 2.3 eV where the measured activation energy is under 0.09, so a high one doesn't show that the real capture is slow."], "members": [{"member": "Ga_Hf", "note": "-2 is never the stable charge. Its own record has further notes. HSE06's is over 2.5."}, {"member": "Ga_Hf–v_O", "note": "It lies on site 2 of O's 4 kinds (2 Hf and 1 Zr at a mean 2.11 Å in the crystal). HSE06's is over 2.5."}, {"member": "Ga_Hf–H_i", "note": "-1 is never the stable charge. Its own record has further notes. HSE06's is not found, as the level stops moving."}, {"member": "F_O–Ga_Hf", "note": "It lies on site 2 of O's 4 kinds (2 Hf and 1 Zr at a mean 2.11 Å in the crystal). -1 is never the stable charge. Its own record has further notes. HSE06's is over 2.5."}, {"member": "Ga_Hf–Mg_Hf", "note": "-2 is never the stable charge. Its own record has further notes."}, {"member": "Al_Zr–Ga_Hf", "note": "-1 is never the stable charge. HSE06's, DD-r²SCAN's and r²SCAN's rest on an extended curve.", "HSE06": 0.02, "DD-r²SCAN": 0.0, "HISS": 0.0}, {"member": "Ga_Hf–Si_Hf", "note": "-2 is never the stable charge. Its own record has further notes. HSE06's is not found, as the level stops moving."}, {"member": "Ga_Hf–Sc_Hf", "note": "-1 is never the stable charge. Its own record has further notes. HSE06's, DD-r²SCAN's, HISS's and r²SCAN's rest on an extended curve.", "HSE06": 0.0, "DD-r²SCAN": 0.01, "HISS": 0.01, "r²SCAN": 0.05}, {"member": "Ga_Hf–Ti_Hf", "note": "Its own record has further notes. HSE06's is over 2.5."}, {"member": "Ga_Hf–Ga_Hf", "note": "-1 is never the stable charge. HSE06's, DD-r²SCAN's, HISS's and r²SCAN's rest on an extended curve.", "HSE06": 0.0, "DD-r²SCAN": 0.03, "HISS": 0.01, "r²SCAN": 0.07}, {"member": "Ga_Hf–Sr_Hf", "note": "-2 is never the stable charge. Its own record has further notes.", "HSE06": 0.07, "DD-r²SCAN": 0.03, "HISS": 0.04}, {"member": "Ga_Hf–Y_Hf", "note": "-1 is never the stable charge. Its own record has further notes. HSE06's, DD-r²SCAN's, HISS's and r²SCAN's rest on an extended curve.", "HSE06": 0.0, "DD-r²SCAN": 0.01, "HISS": 0.01, "r²SCAN": 0.05}, {"member": "Ga_Hf–Y_Zr", "note": "-1 is never the stable charge. Its own record has further notes. HSE06's, DD-r²SCAN's, HISS's and r²SCAN's rest on an extended curve.", "HSE06": 0.0, "DD-r²SCAN": 0.01, "HISS": 0.01, "r²SCAN": 0.06}, {"member": "Ga_Hf–La_Hf", "note": "-1 is never the stable charge. HSE06's, DD-r²SCAN's, HISS's and r²SCAN's rest on an extended curve.", "HSE06": 0.0, "DD-r²SCAN": 0.04, "HISS": 0.02, "r²SCAN": 0.02}, {"member": "Ga_Hf–La_Zr", "note": "-1 is never the stable charge. HSE06's, DD-r²SCAN's, HISS's and r²SCAN's rest on an extended curve.", "HSE06": 0.0, "DD-r²SCAN": 0.03, "HISS": 0.01, "r²SCAN": 0.03}, {"member": "Ga_Hf–W_Hf", "note": "Its own record has further notes. HSE06's is over 2.5."}]}]}